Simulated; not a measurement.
{"formula": "BaHgS2", "space_group": "Pmc2_1", "property": "spontaneous polarisation and its reversal", "method": {"name": "r²SCAN+rVV10, with a search for a non-polar structure from which the Berry phase could be followed, at 0 K", "program": "The DFT code, with our own scripts for that search", "known_error": "In our tests on eight crystals a second program repeated the reference's energy within about 4 meV per atom, but those references all had sound paths to their crystals, and lay less than 200 meV per atom above them."}, "notes": ["The reference was relaxed with its symmetry held, and is given with its own axes, origin and order of sites.", "Of two far references that were found, DFT was given only the one that a learned potential, PET-OMat, chose after relaxing each itself. No value here is the potential's.", "References were sought only in the crystal's primitive cell. An antipolar order that needs a larger cell wasn't tried, and could lie far lower, even below the crystal.", "Spin–orbit coupling, which the path leaves out, may narrow the gap along it, and if it closes the gap the polarisation doesn't hold.", "The remaining notes are on the crystal's structure and ground state.", "The gap in r²SCAN+rVV10 is typically 20 to 30% too narrow, by our tests."], "caution": "Some of these results are doubtful; see the notes after them.", "values": {"spontaneous_polarisation_μC_per_cm2": null, "switching_barrier_upper_bound_meV_per_atom": null, "polar_well_depth_upper_bound_meV_per_atom": 36.3, "ideal_switching_field_upper_bound_MV_per_cm": null, "reference_energy_above_the_crystal_meV_per_atom": 83.3, "reference_structure": {"space_group": "Pbam", "cell": {"a": 6.927, "b": 14.689, "c": 4.284}, "sites": [["Ba", "4g", 0.1748, 0.3531, 0], ["Hg", "4h", 0.1797, 0.0884, 0.5], ["S", "2a", 0, 0, 0], ["S", "2d", 0, 0.5, 0.5], ["S", "4h", 0.0251, 0.7774, 0.5]]}}, "structure": {"cell": {"a": 4.218, "b": 14.363, "c": 7.337}, "sites": [["Ba", "2a", 0, 0.1015, 0], ["Ba", "2a", 0, 0.3911, 0.3221], ["Hg", "2b", 0.5, 0.142, 0.5035], ["Hg", "2b", 0.5, 0.3523, 0.8395], ["S", "2a", 0, 0.2234, 0.6155], ["S", "2b", 0.5, 0.0159, 0.2745], ["S", "2b", 0.5, 0.262, 0.1067], ["S", "2b", 0.5, 0.4688, 0.6142]], "relaxed_in": "r²SCAN+rVV10", "starting_structure": "a measured one from the Crystallography Open Database"}, "ground_state": {"method": "r²SCAN+rVV10", "program": "dft", "energy_above_hull_meV_per_atom": 0, "magnetic_order": "none"}, "notes_on_the_results": {"notes": ["Those differ slightly, which adds to the error of any difference between the runs, and can by itself fail a check.", "No firm polarisation or barrier is given. The reference is a non-polar structure halfway to the reversed crystal, but on the way to it the gap closes, or falls under 0.15 eV, in r²SCAN+rVV10 (whose gaps are usually too narrow). Followed across the little gap that is left, its path gives a polarisation of 6.3 μC/cm² along +c and a barrier of 83.3 meV per atom, which are too unsure to be given as values. Each atom is taken straight to a nearby place of its kind in the reversed copy, so routes on which a group turns far, and most on which layers slide, aren't tried.", "The search went on to far references, which take a large shear, or a shift of over 1.2 Å for some atom or 0.56 Å as a root mean square. Their paths' values are printed only for comparison, since a real crystal may well not switch by so long a route.", "A far one, in space group P-1, lies 36.3 meV per atom above the crystal, which is lower than any near one, and so sets the depth of the polar well. Its unrelaxed path's barrier is 82.6 meV per atom, and it carries 6.3 μC/cm²."]}, "run_times": {"this_property": ["r²SCAN+rVV10 relaxation, 4 runs (16 atoms): from 11 s (48 k-points, 2 steps) to 30 s (24 k-points, 11 steps) on 16 vCPUs (Intel Xeon), summing to 75 s.", "r²SCAN+rVV10 single point, 2 runs (16 atoms, 100 k-points): 18 to 19 s each on 16 vCPUs (Intel Xeon).", "r²SCAN+rVV10 single point with band energies, 3 runs (16 atoms): from 12 s (24 k-points, bands at 68 k-points) to 21 s (64 k-points, bands at 90 k-points) on 16 vCPUs, summing to 52 s.", "r²SCAN+rVV10 single point with band energies (16 atoms, 64 k-points, bands at 4 k-points): 25 s on 4 vCPUs (Intel Xeon).", "r²SCAN+rVV10 single point with Berry-phase polarisation, 11 runs (16 atoms): from 30 s to 76 s (both of those: 70 k-points) on 4 vCPUs (Intel Xeon), summing to 9.9 min.", "r²SCAN+rVV10 single point with Berry-phase polarisation, 10 runs (16 atoms, 56 k-points): 9 to 27 s each on 16 vCPUs, summing to 3.6 min.", "r²SCAN+rVV10 single point with Berry-phase polarisation (16 atoms, 70 k-points): 5.2 min on 4 vCPUs (Intel Xeon).", "The learned potential PET-OMat, screening of polarisation-switching paths (16 atoms, 2 paths): 21 s on 4 vCPUs (AMD EPYC).", "Together these used 2.7 vCPU-hours."]}}